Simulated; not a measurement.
{"material": "amorphous Si₅₄B₂₃Ca₁₈Al₅ oxide", "family": "silicate glasses and oxynitrides", "design": {"base": "Si", "second": "B", "second_percent": 23, "third": "Ca", "third_percent": 18, "fourth": "Al", "fourth_percent": 5, "nitrogen": 0}, "nominal_atomic_percent": {"Al": 1.87, "B": 8.58, "Ca": 6.72, "O": 62.69, "Si": 20.15}, "method": "One cell of this glass, which learned potentials quenched from the melt and DFT then relaxed. One cell's values scatter about the glass's. Springs kept the hot anions from pairing. So fast a quench leaves more disorder than a real glass has, and the composition may really crystallise or unmix. VASP then calculated the cells in r²SCAN+rVV10 at one k-point, without spin. A cell counts as relaxed if no force is over 0.15 eV/Å. A learned potential proposes how the ions follow a strain or a field, and directions in which it slides are pinned. That can leave one cell's modulus a fifth too high. The moduli are Voigt's averages, an upper bound. Neighbours are counted within 1.32 times the cation's usual distance to its three nearest anions, and their means are over the cations. The mean bond length averages each kind of bond's median. The formation energy is from the elements' crystals and molecules, whose runs had their own cutoff and k-meshes, with no correction. The electrons' responses are plain r²SCAN's. The spectrum is of independent electrons on a finer mesh, with the empty bands raised by HSE06's shift. Tauc's line is fitted where α is 30,000 to 200,000 per cm, and no gap is given where it ends well below the cells' lowest transitions. The index is at 633 nm, from ε∞ in a finite field, with that spectrum's dispersion.", "check_against_measurements": {"summary": "Against measurements on dense films and bulk glasses of oxides and oxynitrides, this method's mean error, and its root-mean-square error in a change, were: density 1% low and 5% (45 cases); Young's modulus 18% low and 21% (29 cases); index 1% high and 3% (34 cases); dielectric constant κ 3% low and 37% (76 cases); Tauc gap 13% low and 23% (31 cases, and 1 with no value). Over amorphous materials of all sorts, they were 1% high and 2% for 50 bond lengths, and 1% high and 13% for 53 coordination numbers. No formation energy or thermal conductivity was compared.", "properties": {"density": {"bar": "met", "least_change_taken_as_resolved": "12%"}, "Young's modulus": {"bar": "missed, with an error in a change of 21% (23% among films), against a bar of 11% and 64% for predicting no change", "least_change_taken_as_resolved": "26%"}, "refractive index": {"bar": "missed, with an error in a change of 4.1% among films, against a bar of 3.5% and 19% for predicting no change", "least_change_taken_as_resolved": "7%"}, "dielectric constant κ": {"bar": "missed, with an error in a change of 37% (45% among films), against a bar of 15% and 90% for predicting no change", "least_change_taken_as_resolved": "57%"}, "Tauc gap": {"bar": "missed, with an error in a change of 23%, against a bar of 9% and 39% for predicting no change", "least_change_taken_as_resolved": "26%"}, "mean bond length": {"bar": "missed, with an error in a change of 2.7% among films, against a bar of 2% and 22% for predicting no change", "least_change_taken_as_resolved": "4%"}, "mean coordination number": {"bar": "missed, with an error in a change of 13% (15% among films), against a bar of 10% and 69% for predicting no change", "least_change_taken_as_resolved": "17%"}}}, "atoms_in_the_cell": {"Al": 2, "B": 8, "Ca": 7, "O": 62, "Si": 20}, "density_g_per_cm3": 2.482, "youngs_modulus_gpa": 63.414, "mean_coordination": 4.297, "mean_bond_length_angstrom": 1.831, "formation_energy_ev_per_atom": -2.969, "static_dielectric_constant": 5.557, "refractive_index": 1.548, "tauc_gap_ev": 7.004, "bulk_modulus_gpa": 49.985, "shear_modulus_gpa": 24.607, "electronic_dielectric_constant": 2.364, "hse06_gap_between_levels_at_gamma_ev": 6.02, "failures": [], "structure_from_the_learned_potential": {"cubic_cell_side_angstrom": 11.002, "positions_angstrom": {"Al": [[2.987, 6.111, 10.103], [9.417, 4.663, 2.917]], "B": [[6.033, 8.886, 6.676], [7.201, 6.115, 4.008], [8.419, 2.75, 10.383], [4.981, 3.925, 0.079], [1.681, 2.441, 9.794], [0.887, 6.104, 7.929], [0.211, 7.291, 2.26], [8.318, 9.959, 7.629]], "Ca": [[8.677, 2.171, 5.219], [7.303, 4.308, 8.224], [3.223, 4.703, 6.489], [8.893, 7.278, 7.512], [10.87, 8.976, 9.552], [3.469, 9.207, 9.294], [10.788, 4.744, 10.019]], "O": [[1.048, 2.71, 10.973], [5.028, 8.933, 1.617], [9.915, 8.603, 5.077], [1.58, 9.358, 8.129], [6.167, 8.939, 10.281], [7.502, 2.355, 7.119], [0.871, 10.134, 5.767], [0.622, 5.557, 6.629], [1.231, 6.43, 2.591], [8.729, 8.167, 9.804], [5.445, 1.152, 8.281], [0.337, 8.187, 1.251], [8.919, 2.952, 2.872], [5.071, 5.975, 2.177], [9.118, 2.068, 0.362], [8.759, 3.97, 9.965], [5.66, 7.528, 6.825], [6.25, 4.361, 0.548], [6.84, 6.647, 8.972], [8.18, 9.062, 2.997], [6.093, 9.292, 5.29], [3.483, 5.238, 4.395], [3.11, 0.213, 7.144], [4.08, 4.745, 10.558], [8.09, 6.94, 4.597], [4.218, 7.067, 9.069], [7.473, 9.023, 7.165], [7.976, 0.049, 8.334], [4.555, 10.926, 10.91], [6.964, 10.616, 1.165], [9.957, 4.696, 4.572], [1.592, 5.43, 0.142], [0.656, 0.88, 7.56], [10.899, 6.74, 8.609], [7.13, 6.879, 0.606], [5.132, 9.734, 7.474], [2.818, 1.675, 9.747], [2.747, 7.705, 10.988], [9.997, 7.129, 2.897], [9.114, 0.389, 2.372], [2.497, 9.188, 2.24], [7.63, 5.467, 2.75], [0.19, 1.747, 2.149], [5.266, 0.763, 5.7], [6.001, 5.905, 4.502], [4.852, 2.553, 0.199], [2.077, 5.774, 8.493], [1.552, 9.949, 10.789], [1.897, 3.768, 2.21], [6.85, 0.282, 3.7], [8.988, 5.142, 6.969], [9.393, 0.207, 5.316], [10.57, 3.098, 6.542], [2.219, 2.804, 6.361], [4.127, 7.741, 3.787], [9.701, 9.652, 7.424], [4.342, 10.382, 3.657], [10.531, 4.787, 1.559], [1.052, 3.064, 8.744], [7.344, 2.118, 9.753], [2.811, 1.387, 1.379], [5.253, 5.057, 7.606]], "Si": [[1.602, 10.606, 7.155], [9.587, 1.845, 1.886], [1.524, 2.355, 1.505], [1.848, 8.779, 0.808], [10.254, 10.019, 5.839], [7.074, 1.398, 8.319], [1.159, 5.102, 1.646], [6.463, 5.677, 1.441], [0.957, 2.438, 7.186], [5.695, 9.883, 0.511], [5.635, 10.648, 4.59], [3.968, 9.029, 2.853], [4.536, 6.164, 3.743], [5.381, 6.569, 8.087], [4.709, 0.262, 7.136], [9.052, 8.028, 3.864], [7.271, 7.698, 10.191], [10.293, 4.695, 6.153], [3.779, 1.374, 0.058], [7.773, 10.569, 2.569]]}}, "structure_relaxed_by_dft": {"cubic_cell_side_angstrom": 10.973, "positions_angstrom": {"Al": [[3.01, 6.09, 10.076], [9.397, 4.633, 2.902]], "B": [[6.027, 8.873, 6.634], [7.194, 6.077, 3.998], [8.424, 2.761, 10.371], [4.998, 3.9, 0.073], [1.655, 2.423, 9.792], [0.878, 6.081, 7.934], [0.206, 7.284, 2.233], [8.28, 9.929, 7.616]], "Ca": [[8.574, 2.172, 5.188], [7.276, 4.299, 8.225], [3.194, 4.691, 6.432], [8.903, 7.263, 7.477], [10.834, 8.974, 9.568], [3.465, 9.179, 9.24], [10.788, 4.746, 10.05]], "O": [[1.071, 2.725, 0.017], [5.032, 8.918, 1.635], [9.875, 8.596, 5.058], [1.552, 9.311, 8.108], [6.124, 8.884, 10.242], [7.473, 2.352, 7.11], [0.85, 10.135, 5.745], [0.598, 5.538, 6.629], [1.227, 6.436, 2.615], [8.696, 8.172, 9.747], [5.407, 1.179, 8.281], [0.349, 8.143, 1.186], [8.902, 2.929, 2.861], [5.088, 5.987, 2.159], [9.145, 2.059, 0.352], [8.752, 3.993, 9.968], [5.616, 7.52, 6.754], [6.266, 4.303, 0.585], [6.812, 6.631, 8.908], [8.101, 9.037, 2.991], [6.103, 9.316, 5.259], [3.462, 5.204, 4.333], [3.089, 0.198, 7.142], [4.139, 4.761, 10.517], [8.058, 6.927, 4.584], [4.192, 7.048, 8.996], [7.456, 8.978, 7.139], [7.912, 0.034, 8.327], [4.539, 10.877, 10.864], [6.958, 10.589, 1.122], [9.932, 4.703, 4.551], [1.653, 5.415, 0.186], [0.631, 0.869, 7.577], [10.867, 6.729, 8.617], [7.146, 6.831, 0.569], [5.137, 9.732, 7.449], [2.776, 1.634, 9.725], [2.775, 7.692, 10.943], [9.958, 7.155, 2.861], [9.107, 0.358, 2.349], [2.49, 9.126, 2.247], [7.639, 5.446, 2.735], [0.21, 1.721, 2.176], [5.238, 0.799, 5.689], [5.996, 5.822, 4.483], [4.834, 2.53, 0.164], [2.06, 5.724, 8.497], [1.583, 9.951, 10.765], [1.909, 3.754, 2.265], [6.809, 0.326, 3.652], [8.935, 5.129, 6.942], [9.318, 0.217, 5.302], [10.52, 3.079, 6.524], [2.2, 2.782, 6.37], [4.153, 7.719, 3.806], [9.673, 9.644, 7.409], [4.301, 10.371, 3.661], [10.533, 4.783, 1.57], [1.003, 3.043, 8.752], [7.343, 2.131, 9.739], [2.829, 1.369, 1.396], [5.231, 5.034, 7.54]], "Si": [[1.576, 10.573, 7.147], [9.585, 1.821, 1.884], [1.546, 2.342, 1.549], [1.867, 8.757, 0.794], [10.202, 10.014, 5.822], [7.043, 1.401, 8.318], [1.196, 5.096, 1.687], [6.476, 5.65, 1.432], [0.925, 2.429, 7.19], [5.679, 9.844, 0.498], [5.608, 10.664, 4.566], [3.963, 9.0, 2.866], [4.542, 6.137, 3.726], [5.357, 6.552, 8.013], [4.687, 0.286, 7.127], [9.007, 8.022, 3.845], [7.247, 7.669, 10.134], [10.246, 4.675, 6.136], [3.76, 1.349, 0.049], [7.739, 10.55, 2.544]]}}, "run_times": ["melt and quench on the learned potential PET-MAD-S 1.6 (with VASP's single points, to correct its pressure), 6 runs (97 to 102 atoms): 6,339 to 12,872 s each on 4 vCPUs (AMD EPYC).", "r²SCAN+rVV10 relaxation in VASP, 6 runs (97 to 102 atoms): 319 to 1,397 s each on 16 vCPUs (AMD EPYC, Intel Xeon).", "r²SCAN response to a field in VASP, 4 runs (97 to 99 atoms): 1,101 to 1,791 s each on 16 vCPUs (AMD EPYC).", "r²SCAN+rVV10 force constants in VASP, 4 runs (97 to 99 atoms): 455 to 1,275 s each on 16 vCPUs (AMD EPYC, Intel Xeon).", "r²SCAN+rVV10 elastic constants in VASP, 5 runs (97 to 99 atoms): 723 to 1,128 s each on 16 vCPUs (AMD EPYC, Intel Xeon).", "HSE06 levels in VASP, 4 runs (97 to 99 atoms): 110 to 160 s each on 16 vCPUs (AMD EPYC, Intel Xeon).", "r²SCAN optical spectrum in VASP, 4 runs (97 to 99 atoms): 614 to 659 s each on 16 vCPUs (AMD EPYC).", "r²SCAN+rVV10 elastic constants in VASP, with no result: 894 s on 16 vCPUs (AMD EPYC)."]}